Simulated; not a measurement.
{"formula": "TlGaSe2", "space_group": "C2/c", "property": "relaxed structure and ground state", "method": {"name": "HSE06", "program": "VASP 6.6.1", "in_general": "The crystal is relaxed with density functional theory in VASP, a plane-wave PAW code, using HSE06, a hybrid functional with a quarter of exact exchange at short range, with spin. DFT starts from a learned potential's guess (PET-MAD or PET-OMat) where that lies near the starting structure, and from the starting structure too where the guess goes far. A few collinear magnetic orders are tried wherever a moment survives, and the relaxation keeps the starting symmetry unless such an order lowers it. All this is at 0 K, for perfectly ordered crystals, without zero-point energy, spin–orbit coupling, a Hubbard U or long-range dispersion forces. VASP gives the energies, forces and stresses, and our own optimiser moves the atoms and the cell, with the stress corrected for the finite cutoff."}, "values": {"volume_Å3_per_atom": 29.31, "density_g_per_cm3": 6.12, "formation_energy_eV_per_atom": -0.681, "magnetic_order": "none"}, "structure": {"cell": {"a": 10.904, "b": 10.903, "c": 16.028, "beta": 100.11}, "sites": [["Tl", "8f", 0.0617, 0.2155, 0.3937], ["Tl", "8f", 0.2349, 0.4238, 0.1178], ["Ga", "8f", 0.1004, 0.187, 0.6653], ["Ga", "8f", 0.1456, 0.434, 0.8372], ["Se", "4e", 0, 0.4332, 0.25], ["Se", "4e", 0, 0.9518, 0.25], ["Se", "8f", 0.0507, 0.3047, 0.9303], ["Se", "8f", 0.2119, 0.0701, 0.5732], ["Se", "8f", 0.2412, 0.1914, 0.2471]], "relaxed_in": "HSE06", "starting_structure": "a measured one from the Crystallography Open Database", "before_relaxation": {"space_group": "C2/c", "cell": {"a": 10.779, "b": 10.776, "c": 15.663, "beta": 99.99}, "sites": [["Tl", "8f", 0.0353, 0.1891, 0.386], ["Tl", "8f", 0.2156, 0.4377, 0.1136], ["Ga", "8f", 0.1, 0.191, 0.662], ["Ga", "8f", 0.145, 0.438, 0.839], ["Se", "4e", 0, 0.426, 0.25], ["Se", "4e", 0, 0.946, 0.25], ["Se", "8f", 0.048, 0.312, 0.938], ["Se", "8f", 0.207, 0.062, 0.571], ["Se", "8f", 0.238, 0.19, 0.248]]}}, "measured": ["Measured at an unlisted temperature: a = 10.779 Å, b = 10.776 Å, c = 15.663 Å and β = 99.99° (Johnsen et al., Chemistry of Materials, 2011; COD 4000782). The relaxed volume is 4.7% larger. In the measured cell, the relaxed fractional coordinates put the farthest atom 0.41 Å from its measured place."], "notes_on_the_results": {"notes": ["Relaxed TlGaSe₂: space group C2/c, 32 atoms in the primitive cell, 29.31 Å³ per atom, 6.12 g/cm³", "Neighbours: Tl1 has 7 Se at 3.29 to 3.67 Å. Tl2 has 7 Se at 3.27 to 3.62 Å [1 more Se at 4.27 Å]. Ga1 and Ga2 have 4 Se at 2.41 to 2.43 Å [GaSe₄ tetrahedron, angles 105 to 115°]. Se1, Se2 and Se5 have 2 Ga at 2.41 to 2.42 Å (103 to 106° apart) and 4 Tl at 3.27 to 3.67 Å. Se3 and Se4 have 2 Ga at 2.41 to 2.43 Å (104 to 107° apart) and 3 Tl at 3.37 to 3.59 Å. The shortest Ga–Ga distance is 3.77 Å, Tl–Ga 3.82 Å and Tl–Tl 3.90 Å.", "DFT ends in this structure both from the starting structure and from a learned potential's guess. Those two relaxations were in r²SCAN, from whose result HSE06 went on.", "Formation energy: −0.681 eV per atom, from hcp Tl (space group P6_3/mmc), α-Ga (space group Cmce) and trigonal Se (space group P3_121).", "Magnetism: no moments.", "r²SCAN had relaxed the crystal to 28.61 Å³ per atom.", "Band gap (HSE06): no result, since the search for the band edges couldn't be completed."]}, "run_times": {"this_calculation": ["The learned potential PET-MAD, first guess at the structure, which DFT may not use (32 atoms): 17 s on 4 vCPUs (Intel Xeon).", "The learned potential PET-OMat, finite-difference Hessian to precondition DFT's relaxation, 5 runs (32 atoms): 9 to 20 s each on 4 vCPUs, summing to 68 s.", "Our DFT code, r²SCAN relaxation (32 atoms, 24 k-points, 7 steps): 53 s on 16 vCPUs (Intel Xeon).", "Our DFT code, r²SCAN relaxation (32 atoms, 2 k-points, 7 steps): 27 s on 4 vCPUs (AMD EPYC)."]}}